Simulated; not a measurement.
{"property": "adsorption energy", "adsorbate": "RuCp2", "adsorbate_name": "bis(cyclopentadienyl)ruthenium", "adsorbate_formula": "C10H10Ru", "surface": "bare Cu₂O(111)", "series": ["Adsorption of compounds of Ru on bare Cu₂O(111), changing the ligands", "Adsorption of the compounds MCp2 on bare Cu₂O(111), changing the central atom M", "Adsorption of RuCp2 on bare oxides, changing the oxide"], "definition": "The energy of the slab with one adsorbate, less those of the relaxed clean slab and the free adsorbate, so that a negative one means binding. It has no zero-point, thermal or spin–orbit term.", "method": "Plane-wave PAW DFT, with a dipole correction and Gaussian smearing of 0.01 eV, extrapolated to none. r²SCAN+rVV10 relaxed the slabs at a cutoff of 570 eV with the Γ point. rev-vdW-DF2, RPBE-D3, HSE06-D3 and ωB97M-V are self-consistent single points on those structures, at 510 eV (570 for ωB97M-V). D3 is the dftd3 library's, with zero damping for RPBE and Becke–Johnson damping for HSE06. The free adsorbate is in a box, at Γ, relaxed from a conformer that the learned potential OrbMol chose. The DFT code's cutoffs are the middle of a smooth edge, and its single points have its search for lower electronic states. The slab's runs have no spin, and that with the adsorbate was tested for a magnetic state.", "slab": "The slab was cut from the bulk crystal, with 4 trilayers, of which the lowest 2 are held. Its back is bare and relaxed. Its cell has 32 O and 64 Cu, and one adsorbate on one side, which is 0.81 per nm².", "search": "The learned potential PET-MAD with D3 and another learned potential proposed poses from 240 starts and 48 further moves. DFT took a few steps in 14 trials, and went on to relax 5. The search was for the whole molecule, and didn't look for its reactions, whose products may lie much lower. A further search with PET-MAD, from 80 more starts, let the molecule's ligands slip on its metal, and DFT's trials include its best whole poses. Starts were put in contact, so a barrier may lie between the gas and a structure here.", "known_errors": "Against 25 measured energies of small molecules on bare MgO, TiO₂ and ZnO, r²SCAN+rVV10 passed our check. It missed them by 0.12 eV on average (20% of their mean), always binding too strongly, and changes between like cases by 0.08 eV (23%). The other methods' errors in the energies were 9% in rev-vdW-DF2, 17% in RPBE-D3, 24% in HSE06-D3 and 19% in ωB97M-V. None of those adsorbates had Ru, so this case counts as unchecked. In 76 adsorptions of molecules on silicon and, less often, its oxide and nitride, mostly weak ones, the mean differences from our values corrected to CCSD(T) were 8% (0.05 eV) for r²SCAN+rVV10, 10% for rev-vdW-DF2, 12% for ωB97M-V, 15% for RPBE-D3 and 17% for HSE06-D3. In 70 random cases, two searches that were at least as thorough as this one differed by over 0.05 eV in five (by up to 1.2 eV, or about 50%), and in a sixth only one of them found a minimum with the molecule whole. So a lower structure is missed in a few per cent or more. In 25 cases, 1.3 to 2 times the area moved the energy by 0.02 eV on average (1%), and 0.19 at most. In 27 cases on nine crystalline faces, a slab half as thick again moved it by 0.01 eV on average (1%) and 0.08 at most, but on rutile TiO₂(110) the thickness moved it by up to 0.3 eV (12%).", "notes": ["This is the stoichiometric face, whose singly bonded Cu have sunk sideways, 1.6 Å from their sites, and move easily. A face without them may be more stable, and wasn't tried.", "Relaxed again without the adsorbate, the slab ended 0.11 eV below its first form in r²SCAN+rVV10, and the energies count from that lower one. The search was then made again on the lowered slab, and its counts are of that second one."], "adsorption_energy_eV": {"r²SCAN+rVV10": -1.19, "rev-vdW-DF2": -0.92, "RPBE-D3": -1.17, "HSE06-D3": -1.29, "ωB97M-V": -1.19}, "agreement": "The 5 functionals agree on the sign. They span 0.37 eV, or 31% of r²SCAN+rVV10's value.", "log10_of_the_desorption_rate_per_s": {"about": "Only an estimate, which takes the binding energy for the barrier. Its prefactor of 1e16 per second is assumed, and could be off by two or three powers of ten. Each 0.1 eV of error in the energy is about another, and r²SCAN+rVV10 mostly binds too strongly, so the true rate is probably higher, and may lie outside the range. A reaction may come first.", "150 °C": {"r²SCAN+rVV10": 2, "range_over_the_functionals": [1, 5]}, "300 °C": {"r²SCAN+rVV10": 6, "range_over_the_functionals": [5, 8]}}, "in_r²SCAN+rVV10": {"geometry": {"about": "A bond here is a distance within 0.4 Å of the sum of two covalent radii, or 0.3 Å with H.", "binding": "2 of its C are each bonded to 1 Cu of the surface.", "bonds_to_the_surface": {"adsorbate C (which had bonds to 2 C, 1 H and 1 Ru) to surface Cu (which had bonds to 1 O)": {"ang": [2.12, 2.18], "bond_index_ICOBI": [0.17, 0.14]}}, "height_of_its_lowest_C_over_the_outermost_O_ang": 1.54, "its_most_changed_bonds_free_and_adsorbed_ang": {"C–C": [[1.429, 1.473], [1.429, 1.444], [1.429, 1.441], [1.429, 1.426]], "Ru–C": [[2.177, 2.194], [2.177, 2.164], [2.178, 2.165], [2.177, 2.167]]}, "largest_move_in_the_slab_but_for_H_ang": {"Cu": 0.83}, "shortest_distance_to_its_periodic_images_ang": 6.93}, "parts_of_the_energy_eV": {"straining_the_slab": 0.38, "straining_the_adsorbate": 0.11, "joining_the_two_in_those_shapes": -1.68}, "rVV10's_term_within_the_whole_eV": -0.5, "bader_charges_e": {"net_on_the_adsorbate's_atoms": 0.06, "at_its_closest_bonds_before_and_after": {"adsorbate C (which had bonds to 2 C, 1 H and 1 Ru)": [-0.11, -0.23], "surface Cu (which had bonds to 1 O)": [0.33, 0.55]}}, "dipole_of_the_free_adsorbate_debye": 0.0, "shift_of_the_vacuum_level_on_adsorption_eV": -0.96, "other_relaxed_structures": [{"binding": "Its Ru is bonded to 1 Cu of the surface; 1 of its C is bonded to 1 Cu of the surface.", "closest_bonds": ["adsorbate Ru (which had bonds to 10 C) to surface Cu (which had bonds to 1 O), 2.77 Å", "adsorbate C (which had bonds to 2 C, 1 H and 1 Ru) to surface Cu (which had bonds to 1 O), 2.20 Å"], "energy_from_the_same_zero_eV": -1.05}, {"binding": "No atom of it is within bonding distance of the surface, and it has no ordinary hydrogen bond.", "energy_from_the_same_zero_eV": -0.76}], "structure": {"about": "In Å, from the slab's nearest atom, with z along the outward normal.", "cell_ang": [[11.965, 0.0, 0.0], [-5.982, 10.362, 0.0], [0.0, 0.0, 30.0]], "adsorbate": ["Ru -0.43 -0.37 4.02", "C 0.40 0.17 5.96", "C -0.47 -0.96 6.10", "C -1.79 -0.56 5.71", "C -1.73 0.81 5.31", "C -0.38 1.26 5.47", "H 1.45 0.19 6.18", "H -0.19 -1.94 6.45", "H -2.66 -1.18 5.70", "H -2.56 1.40 4.95", "H -0.02 2.25 5.24", "C 1.12 -0.90 2.60", "C 0.40 0.23 2.08", "C -1.01 -0.18 1.92", "C -1.10 -1.56 2.34", "C 0.21 -2.00 2.71", "H 2.18 -0.94 2.78", "H 0.76 1.25 2.03", "H -1.85 0.47 1.71", "H -2.01 -2.15 2.33", "H 0.46 -2.99 3.04"], "nearest_atoms_of_the_slab": ["Cu 0.00 0.00 0.00", "O -3.55 -2.19 0.39", "Cu -2.18 2.22 -0.21", "O 2.86 -1.52 0.25", "Cu -1.96 -2.72 -0.29", "Cu 0.92 2.53 -0.36", "O -0.67 2.96 0.42", "Cu -3.75 -0.53 -0.31", "O -3.71 1.29 -0.65", "Cu 1.34 -2.30 -0.35", "Cu 2.72 0.17 -0.38", "O 2.67 2.01 -0.63", "O -0.22 -3.26 -0.62", "O -0.56 0.04 -1.82", "Cu -0.24 -5.04 -0.17"]}}, "orbital_levels_from_the_vacuum_eV": {"about": "A thin slab's edges differ from a thick crystal's, and may be those of either face. An empty level within 1.2 eV of the vacuum is left out.", "r²SCAN+rVV10": {"free_adsorbate": {"highest_filled": -4.82}, "clean_slab_on_the_mesh": {"highest_filled": -5.04, "lowest_empty": -4.18}, "with_the_adsorbate_on_the_mesh": {"highest_filled": -4.09, "lowest_empty": -3.19, "shares_of_those_on_the_adsorbate": [0.0, 0.01]}}, "HSE06": {"free_adsorbate": {"highest_filled": -5.63}, "clean_slab_on_the_mesh": {"highest_filled": -5.63, "lowest_empty": -3.61}, "with_the_adsorbate_on_the_mesh": {"highest_filled": -4.75, "lowest_empty": -2.68, "shares_of_those_on_the_adsorbate": [0.0, 0.01]}}}, "runs_below": "They are those on the slab with its adsorbate, and any that ran out of memory. The references' had like inputs, and are left out with their warnings. The first steps were stopped after six on purpose, which the DFT code can call a failure.", "run_times": ["relaxations with a learned potential, and not DFT, 2 runs (117 atoms): 26 to 42 s each on one shared H100.", "search for poses with the learned potential PET-MAD-S 1.6.0 and D3, 4 runs (117 atoms): 1,097 to 1,608 s each on 16 vCPUs (AMD EPYC, Intel Xeon).", "r²SCAN+rVV10 first steps from several poses in the DFT code, 8 runs (117 atoms): 296 to 869 s each on 8 vCPUs (AMD EPYC, Intel Xeon).", "r²SCAN+rVV10 relaxation, 10 runs (117 atoms): 77 to 728 s each on 8 vCPUs (AMD EPYC).", "r²SCAN+rVV10 single point, 5 runs (117 atoms): 648 to 1,121 s each on 8 vCPUs (AMD EPYC, Intel Xeon).", "run in the DFT code that needed more memory, 2 runs: 303 to 533 s each on 8 vCPUs (AMD EPYC).", "r²SCAN+rVV10 single point, 2 runs (117 atoms): 218 to 365 s each on 16 vCPUs (AMD EPYC, Intel Xeon).", "rev-vdW-DF2 and RPBE single points (117 atoms): 179 s on 8 vCPUs (Intel Xeon).", "HSE06 single point (117 atoms): 26 s on one H200.", "ωB97M-V single point (117 atoms): 37 s on one H200."]}